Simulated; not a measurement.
{"formula": "MgZn2O3", "space_group": "Imm2", "property": "point defect", "of": {"defect": "O vacancy", "site": ["O", "4d", 0, 0.1656, 0.7481]}, "method": {"name": "r²SCAN supercell at one k-point, searched from several starting structures in PBEsol, corrected for its size, and set against HSE06's band edges", "program": "VASP 6.6.1, with our DFT code for the band edges and the permittivity, and pydefect 0.10.1 for the correction", "known_error": "Seven anion vacancies' levels were 0.6 eV from measured ones on average; formation energies were 0.5 eV off for Schottky and Frenkel pairs, nearly all in halides, and a like calculation of neutral oxygen vacancies was 0.8 eV off."}, "notes": ["The remaining notes are on the crystal's structure and ground state.", "The gap of an oxide of Zn, Cd, In or tetravalent Sn in r²SCAN is often half the real one."], "caution": "Some of these results are doubtful; see the notes after them.", "structure": {"cell": {"a": 3.231, "b": 9.662, "c": 4.536}, "sites": [["Mg", "2a", 0, 0, 0], ["Zn", "4d", 0, 0.3333, 0.9961], ["O", "2b", 0, 0.5, 0.7443], ["O", "4d", 0, 0.1656, 0.7481]], "relaxed_in": "r²SCAN", "starting_structure": "a calculated one from the Alexandria database"}, "values": {"host_band_gap_eV": 3.21, "stable_charges": [2, 0], "further_charges_may_be_stable": true, "transition_levels": [{"charges": "+2/0", "above_valence_band_eV": 1.71, "below_conduction_band_eV": 1.49}], "formation_energy_with_fermi_level_at_valence_band_top_eV": {"+2": -2.12, "+1": -0.4, "0": 1.31}, "formation_energy_with_fermi_level_in_mid_gap_eV": 1.09, "growth_for_these_energies": {"favours_the_defect": "most", "chemical_potentials_from_elements_at_0_K_eV": {"O": -3.27}, "in_equilibrium_with": ["the phases into which the crystal would decompose, in its place", "elemental Zn", "solid ZnO from the Materials Project"]}, "opposite_growth": {"chemical_potentials_from_elements_at_0_K_eV": {"O": -1.1}, "in_equilibrium_with": ["the phases into which the crystal would decompose, in its place", "O₂ gas at 1000 K and 1 bar"], "adds_to_formation_energy_eV": 2.17}, "capture_of_a_carrier": {"charge_before": 0, "captures": "hole", "zero_phonon_line_eV": 1.71, "relaxation_energy_eV": 0.97, "mean_phonon_energy_meV": 31, "huang_rhys_factor": 31.0, "classical_barrier_to_nonradiative_capture_eV": 0.14, "emission_peak_if_radiative_eV": 0.74, "emission_width_at_300_K_eV": 0.56}}, "ground_state": {"method": "r²SCAN", "program": "our DFT code", "energy_above_hull_meV_per_atom": 47, "magnetic_order": "none"}, "notes_on_the_results": {"notes": ["Charges from +2 to 0 were calculated, in a supercell of 54 atoms whose images lie 9.6 Å apart. There, at one mean-value k-point, away from Γ, VASP relaxed eight defect structures with PBEsol, and then, with r²SCAN, the best at each charge that the defect held. A relaxation stops, often at its first step in the second functional, once it is predicted to gain under 4 meV more in the first or 8 meV in the second, and that gain is counted. One that runs out of steps may have up to 50 meV left. The size correction (after Kumagai and Oba) uses a static permittivity of 7.5 to 7.8 by axis. Of two sites it is on the one that is lowest at a charge of +2, by 0.48 eV in PBEsol. Its other charges were started only there, and on another site its levels may differ.", "Aligned by the mean electrostatic potential, HSE06's valence-band top lies 0.91 eV below r²SCAN's, and its conduction-band bottom 0.31 eV above r²SCAN's, whose gap is 1.98 eV with the supercell's settings. Unless it is said below, a deep level stays put while those edges move, so its depth changes by that edge's shift.", "The level (+2/0) takes more than one electron at once, but there the charge +1 lies 0.00 eV higher, so near that a negative U isn't shown.", "At a charge of +2, its nearest Mg (at first 1.97 Å away) moves about 0.35 Å outwards, and its 3 nearest Zn (at first 1.98 Å away) move about 0.4 Å outwards. At a charge of 0, its nearest Mg (at first 1.97 Å away) moves about 0.1 Å outwards, and its 3 nearest Zn (at first 1.98 Å away) move about 0.2 Å inwards.", "These energies put the crystal 47 meV per atom above its competing phases of other formulas, so it is taken as level with them, which narrows the chemical potentials' range or fixes them.", "At a charge of 0 the defect can capture a hole from the valence-band top, which frees 1.71 eV. The atoms then move, by 4.8 amu^½ Å in mass-weighted distance, and give 0.97 eV to phonons, so the emission peaks at 0.74 eV. Of that relaxation, 0.26 eV is the correction for the cell's size, mostly for the ions' polarisation beyond it. The motion and its forces are only those within the cell. By the forces that set off that motion, the phonons' mean energy is 31 meV, and so the Huang–Rhys factor is 31. That makes the band 0.41 eV wide at half its height in the cold, and 0.56 eV at 300 K. The two states' parabolas cross 0.14 eV up, which is the classical barrier to capture without light. Any error in HSE06's gap passes into these energies. This capture is at the level (+1/0), 1.71 eV above the valence-band top and 1.50 eV below the conduction-band bottom. That isn't among the levels above, since the state at a charge of +1 misses being stable by 0.00 eV where it comes nearest. In that state, with one unpaired electron and 63% of the atoms' spin on three Zn and five O, its nearest Mg (at first 1.97 Å away) moves about 0.1 Å outwards, and its 3 nearest Zn (at first 1.98 Å away) move about 0.1 Å outwards. Stiff modes rule the phonons' mean energy, so the Huang–Rhys factor is a lower bound. In our tests in GaN, this method's emission peaks were 0.15 to 0.9 eV too low.", "No run was made at a negative charge, since the search stops where PBEsol shows no level of the defect's own for more electrons, so such a state isn't ruled out.", "O₂ is taken as no richer than at 1000 K and 1 bar, and all else is at 0 K. With the Fermi level less than 1.06 eV above the valence-band top its energy is below zero, so it would form until it had pushed the Fermi level back.", "HSE06 often makes so wide a gap too narrow, by a few tenths of an eV or, in the widest, by over 2 eV, so levels may lie further from one edge or both than is given, and one just inside the true gap may be missed. The edges' error also passes into the formation energies of charged states, and of those with a shallow or localised carrier."]}, "run_times": {"this_property": ["Our DFT code, r²SCAN single point (6 atoms, 128 k-points): 6 s on 4 vCPUs (AMD EPYC).", "Our DFT code, HSE06 single point with band energies (6 atoms, 135 k-points, bands at 1 k-point): 20 s on 16 vCPUs (AMD EPYC).", "Our DFT code, r²SCAN single point with band energies (6 atoms, 243 k-points, bands at 4 k-points): 9 s on 4 vCPUs (AMD EPYC).", "Our DFT code, r²SCAN DFPT Γ-point phonons, permittivity and Born charges with their ground state (6 atoms, 192 k-points, further k-points of its own for the field's response): 48 s on 4 vCPUs (Intel Xeon 6975P-C).", "pydefect, finite-size charge corrections, 9 runs: 2 to 3 s each on 4 vCPUs (AMD EPYC), summing to 26 s.", "Its runs, timed or not, include those on the perfect crystal, and any on an element, but not those behind its hull of competing phases."]}}